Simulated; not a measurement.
{"formula": "MgGa2O4", "space_group": "P4_122", "property": "point defect", "of": {"defect": "Al on Mg's site"}, "method": {"name": "r²SCAN supercell at one k-point, searched from several starting structures in PBEsol, corrected for its size, and set against HSE06's band edges", "program": "VASP 6.6.1, with our DFT code for the band edges and the permittivity, and pydefect 0.10.1 for the correction"}, "notes": ["Charges from +1 to −1 were calculated, in a supercell of 112 atoms whose images lie 11.7 Å apart. There, at one mean-value k-point, away from Γ, VASP relaxed ten defect structures with PBEsol, and then, with r²SCAN, the best at each charge that the defect held. A relaxation stops, often at its first step in the second functional, once it is predicted to gain under 4 meV more in the first or 8 meV in the second, and that gain is counted. One that runs out of steps may have up to 50 meV left. The size correction (after Kumagai and Oba) uses a static permittivity of 9.5 to 9.6 by axis.", "The remaining notes are on the crystal's structure and ground state.", "The gap in r²SCAN is typically 20 to 30% too narrow, by our tests."], "caution": "Some of these results are doubtful; see the notes after them.", "values": {"host_band_gap_eV": 4.76, "stable_charges": [1, 0], "further_charges_may_be_stable": true, "transition_levels": [{"charges": "+1/0", "above_valence_band_eV": 4.71, "below_conduction_band_eV": 0.04, "kind": "shallow donor"}], "formation_energy_with_fermi_level_at_valence_band_top_eV": {"+1": -3.71, "0": 1.0}, "formation_energy_with_fermi_level_in_mid_gap_eV": -1.33, "growth_for_these_energies": {"favours_the_defect": "most", "chemical_potentials_from_elements_at_0_K_eV": {"Al": -3.31, "Mg": -2.96}, "in_equilibrium_with": ["solid Ga₂O₃ from the Materials Project", "solid GaO from our own calculations", "solid MgGaAlO₄ from OQMD"]}}, "structure": {"cell": {"a": 5.849, "c": 8.264}, "sites": [["Mg", "4a", 0, 0.2448, 0], ["Ga", "4b", 0.5, 0.2427, 0], ["Ga", "4c", 0.2533, 0.2533, 0.375], ["O", "8d", 0.0106, 0.2579, 0.751], ["O", "8d", 0.258, 0.4865, 0.9899]], "relaxed_in": "r²SCAN", "starting_structure": "a calculated one from the Open Quantum Materials Database"}, "ground_state": {"method": "r²SCAN", "program": "our DFT code", "energy_above_hull_meV_per_atom": 0, "magnetic_order": "none"}, "notes_on_the_results": {"notes": ["Aligned by the mean electrostatic potential, HSE06's valence-band top lies 0.81 eV below r²SCAN's, and its conduction-band bottom 0.29 eV above r²SCAN's, whose gap is 3.66 eV with the supercell's settings. Unless it is said below, a deep level stays put while those edges move, so its depth changes by that edge's shift.", "The level (+1/0) is shallow: no deeper state of its electron was found by a search that began in PBEsol, and a hydrogen-like model with a calculated band mass of 0.3 free-electron masses binds it by roughly 0.045 eV.", "At a charge of +1, it has 6 O at 1.92 to 1.95 Å, where Mg had 6 O at 2.04 to 2.07 Å.", "At a charge of −1 the extra electrons spread widely from each of the search's usual starting structures that settled in PBEsol, whose conduction band lies too low. So four distorted starting structures were relaxed again at a k-point where that band lies 0.81 eV higher. None gave a settled structure with those electrons localised in the gap. A DX centre isn't ruled out.", "O₂ is taken as no richer than at 1000 K and 1 bar, and all else is at 0 K. With the Fermi level less than 3.71 eV above the valence-band top its energy is below zero, so it would form until it had pushed the Fermi level back.", "Only the nearest neighbours are listed, so longer bonds may be left out. HSE06 often makes so wide a gap too narrow, by a few tenths of an eV or, in the widest, by over 2 eV, so levels may lie further from one edge or both than is given, and one just inside the true gap may be missed. The edges' error also passes into the formation energies of charged states, and of those with a shallow or localised carrier."], "on_the_method": {"known_error": "Twenty donors' levels were 0.15 eV from measured ones on average, but the seven deeper than 0.1 eV were 0.4 off and the worst 1.4; formation energies were 0.5 eV off for Schottky and Frenkel pairs, nearly all in halides, and a like calculation of neutral oxygen vacancies was 0.8 eV off."}}, "run_times": {"this_property": ["Our DFT code, r²SCAN single point (28 atoms, 36 k-points): 18 s on 4 vCPUs (AMD EPYC).", "Our DFT code, HSE06 single point (28 atoms, 32 k-points): 75 s on 16 vCPUs (AMD EPYC).", "Our DFT code, r²SCAN single point with band energies (28 atoms, 64 k-points, bands at 4 k-points): 19 s on 4 vCPUs (Intel Xeon).", "Our DFT code, r²SCAN DFPT Γ-point phonons, permittivity and Born charges with their ground state (28 atoms, 36 k-points, further k-points of its own for the field's response): 76 s on 16 vCPUs (AMD EPYC).", "pydefect, finite-size charge corrections, 10 runs: 2 s each on 4 vCPUs (AMD EPYC), summing to 20 s.", "Its runs, timed or not, include those on the perfect crystal, and any on an element, but not those behind its hull of competing phases."]}}